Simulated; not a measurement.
{"formula": "CsNaPuO3", "space_group": "P2_1/m", "property": "magnetic ground state among collinear orders", "method": {"name": "r²SCAN", "program": "dft", "known_error": "On compounds of Ce, Yb and the actinides in our tests, it told rightly whether a magnet has a net moment or is an antiferromagnet in 29 of 41, and gave moments to 30 of 43 that have no magnetic order."}, "notes": ["The moments are spins alone, and a site's is that within a sphere whose radius is about 0.4 of its atom's shortest bond.", "A label such as O1 counts that element's sites, in the structure's order.", "The values with spin–orbit coupling rest on a further run, with no atom moved and the spins started along c. All the others leave it out. A small change in an actinide's spin doesn't show that the coupling matters little.", "A partly filled 5f shell has several states in r²SCAN, and a calculation can end in one that is up to 0.1 eV per atom above the lowest, with another gap and another ranking of the magnetic orders.", "The moments on plutonium are the spins alone, without the orbital moment, which opposes the spin and is usually as large or larger. The real moments on plutonium, and their order, may be quite different, or they may vanish.", "r²SCAN puts the filled 5f levels of plutonium too high and the empty ones too low, so the real gap may be much wider than r²SCAN's, as it was by 1.5 to 2 eV in our tests of three dioxides.", "With spin–orbit coupling a gap in r²SCAN is usually too narrow, so it needn't be nearer the real one than the gap without."], "caution": "Some of these results are doubtful; see the notes after them.", "structure": {"cell": {"a": 7.282, "b": 3.643, "c": 9.656, "beta": 109.66}, "sites": [["Cs", "2e", 0.1342, 0.25, 0.1894], ["Na", "2e", 0.8399, 0.25, 0.4508], ["Pu", "2e", 0.3757, 0.25, 0.8355], ["O", "2e", 0.091, 0.25, 0.6753], ["O", "2e", 0.5493, 0.25, 0.2692], ["O", "2e", 0.6714, 0.25, 0.0215]], "relaxed_in": "r²SCAN", "starting_structure": "a calculated one from the Alexandria database"}, "values": {"magnetic_order": "ferromagnetic", "kind_of_order_is_decided_in_this_method": false, "net_moment_μB_per_formula_unit": 4.0, "magnetisation_T": 0.39, "site_moments_μB": {"Pu": 3.51, "O1": -0.06, "O2": -0.04, "O3": -0.06}, "with_spin_orbit": {"sizes_of_spin_moments_μB": {"Pu": 3.34}, "net_spin_moment_μB_per_formula_unit": 3.85}, "without_it_on_the_same_k_points": {"sizes_of_spin_moments_μB": {"Pu": 3.51}, "net_spin_moment_μB_per_formula_unit": 4.0}, "list_of_orders": [{"order": "parallel spins", "energy_meV_per_magnetic_atom": 0}, {"order": "spins opposed in none of the Pu–Pu pairs at 3.58 Å, none at 7.17 Å and half at 7.28 Å", "energy_meV_per_magnetic_atom": 0.1}, {"order": "spins opposed in none of the Pu–Pu pairs at 3.58 Å, all at 7.17 Å and none at 7.28 Å", "energy_meV_per_magnetic_atom": 0.1}, {"order": "spins opposed in none of the Pu–Pu pairs at 3.58 Å, all at 7.17 Å and half at 7.28 Å", "energy_meV_per_magnetic_atom": 0.2}, {"order": "spins opposed in all of the Pu–Pu pairs at 3.58 Å, none at 7.17 Å and half at 7.28 Å", "energy_meV_per_magnetic_atom": 18.8}]}, "ground_state": {"method": "r²SCAN", "program": "dft", "energy_above_hull_meV_per_atom": 58}, "notes_on_the_results": {"notes": ["By their coarse meshes of k-points, the list's energies can be several meV off.", "The magnetic order is undecided, since the lowest states are too close to rank with confidence. One of them has opposed spins and no net moment, and the values are for another.", "This is the lowest state found from 11 collinear starts. The list's distances and energies, per Pu, are from rougher runs with fewer k-points, on the structure relaxed from parallel spins. With the full k-points, and relaxed only where that promised a gain, the best other state lies 0.1 meV per Pu higher. The list leaves out further states, from +6.8 up."]}}